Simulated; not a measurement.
{"formula": "BiCu2AlS4", "space_group": "I-42m", "property": "effective masses", "method": {"name": "r²SCAN without spin–orbit coupling or phonons, as the bare bands' conductivity masses, averaged over each edge's carriers at 300 K", "program": "The DFT code and BoltzTraP2 26.3.1", "known_error": "Without spin–orbit coupling, masses in compounds of Tl, Pb, Bi, Po or At can be far off, and in our tests on two lead chalcogenides were about four times the measured ones or more."}, "notes": ["A carrier's mass is the harmonic mean over directions.", "The distance to the next band is the least at one k-point, among the states within 0.1 eV of the edge.", "Spin–orbit coupling on its heavy atoms can change the masses markedly.", "Coordinates of k are in the reciprocal axes of the conventional cell.", "The remaining notes are on the crystal's structure and ground state.", "The ground state's two gaps alone don't show whether spin–orbit coupling has inverted the bands.", "r²SCAN puts Cu's and Ag's filled d levels too high, so such a compound's gap is typically 0.6 to 1.1 eV too narrow, and can close.", "With spin–orbit coupling a gap in r²SCAN is usually too narrow, unless the bands are inverted, so it needn't be nearer the real one than the gap without."], "values": {"electron_mass_mₑ": 0.84, "electron_masses_by_direction_mₑ": {"in the ab plane": 0.65, "along c": 2.0}, "electron_density_of_states_mass_mₑ": 0.94, "effective_density_of_conduction_states_at_300_K_per_cm3": 2.3e+19, "conduction_bottom_at": "zone-boundary point k = (0, 0, 1)", "distance_to_the_next_conduction_band_eV": 0.81, "hole_mass_mₑ": 1.3, "hole_masses_by_direction_mₑ": {"in the ab plane": 0.95, "along c": 4.0}, "hole_density_of_states_mass_mₑ": 4.9, "effective_density_of_valence_states_at_300_K_per_cm3": 2.7e+20, "valence_top_at": "zone-boundary point k = (0.5, 0, 0.5)", "distance_to_the_next_valence_band_eV": 0.05}, "structure": {"cell": {"a": 5.666, "c": 10.477}, "sites": [["Bi", "2a", 0, 0, 0], ["Cu", "4d", 0, 0.5, 0.25], ["Al", "2b", 0, 0, 0.5], ["S", "8i", 0.2152, 0.2152, 0.3604]], "relaxed_in": "r²SCAN", "starting_structure": "a calculated one from the Alexandria database"}, "ground_state": {"method": "r²SCAN", "program": "dft", "energy_above_hull_meV_per_atom": 71, "magnetic_order": "none"}, "run_times": {"this_property": ["r²SCAN single point with band energies (8 atoms, 147 k-points, bands at 39 k-points): 16 s on 4 vCPUs (AMD EPYC).", "r²SCAN single point with band energies, 4 runs (8 atoms, 147 k-points): from 14 s (bands at 216 k-points) to 16 s (bands at 320 k-points) on 16 vCPUs (AMD EPYC), summing to 61 s.", "BoltzTraP2, band interpolation and Boltzmann transport (8 atoms, 4 bands, 468 irreducible k-points): 5 s on 4 vCPUs (AMD EPYC).", "Together these used 18 vCPU-minutes."]}}